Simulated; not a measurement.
{"formula": "W2Mo9", "space_group": "C2/m", "property": "electric field gradients and quadrupole couplings", "method": {"name": "r²SCAN", "program": "dft", "known_error": "In our tests on 74 crystals, 83 quadrupole couplings of various elements lay typically 10% from the measured ones, and within 25% four times in five, though small ones can be far off."}, "notes": ["Spin–orbit coupling is left out, which can move the gradients at and beside W. In our tests it moved some heavy elements' by next to nothing, and Bi's in Bi₂Se₃ by over half."], "caution": "Some of these results are doubtful; see the notes after them.", "structure": {"cell": {"a": 9.974, "b": 3.155, "c": 11.366, "beta": 105.26}, "sites": [["W", "4i", 0.091, 0, 0.6365], ["Mo", "2a", 0, 0, 0], ["Mo", "4i", 0.1816, 0, 0.2725], ["Mo", "4i", 0.273, 0, 0.9093], ["Mo", "4i", 0.3637, 0, 0.5457], ["Mo", "4i", 0.4543, 0, 0.1816]], "relaxed_in": "r²SCAN", "starting_structure": "a guess, made by putting other elements into another crystal's structure, and relaxing or resizing it with learned potentials"}, "values": {"sites": null}, "ground_state": {"method": "r²SCAN", "program": "dft", "energy_above_hull_meV_per_atom": 2, "magnetic_order": "none"}, "notes_on_the_results": {"notes": ["The gradients are for atoms at rest. Vzz is the tensor's principal value of largest size, in 10²¹ V/m², and η its asymmetry. C_Q is the size of eQVzz/h, for ⁹⁵Mo, which has spin 5/2 and Q = −22 mb (Stone, IAEA, INDC(NDS)-0833, 2021). A site's number counts its element's sites in the structure's order. None is given as a value, since a gradient at Mo didn't settle.", "The gradient at Mo1 didn't settle, since its Vzz of about +0.44 changes by 0.16 on a coarser mesh of k-points.", "At Mo2, Vzz = +0.78 at 37° to its shortest bond (to Mo) and η = 0.90, so ⁹⁵Mo has C_Q = 0.415 MHz and its highest NQR line at 0.111 MHz. A coarser mesh of k-points changes it by 19%.", "The gradient at Mo3 didn't settle, since its Vzz of about +0.32 changes by 0.14 on a coarser mesh of k-points.", "The gradient at Mo4 didn't settle, since its Vzz of about +0.28 changes by 0.12 on a coarser mesh of k-points.", "At Mo5, Vzz = ±0.77 and η = 0.97, so ⁹⁵Mo has C_Q = 0.409 MHz and its highest NQR line at 0.109 MHz. A coarser mesh of k-points changes it by 17%.", "By Löwdin's projections, Mo2's d orbitals hold 5.25 electrons, and dxy + dx²−y² − (dxz + dyz)/2 − dz² is +0.02, with z along the axis of Vzz; Mo5's d orbitals hold 5.25 electrons, and dxy + dx²−y² − (dxz + dyz)/2 − dz² is −0.02, with z along the axis of Vzz. These counts move charge from anions to cations, so they compare only between sites with like neighbours, and to about 0.03 electron. A positive imbalance makes Vzz more positive, but uneven p orbitals, which aren't counted, often outweigh it.", "Vzz at other sites: W −1.40. Vzz at W is unsure, since it changes much with the k-points.", "At another element's site that isn't called unsure, a coarser mesh of k-points may change the gradient by up to a quarter, or by 0.04 × 10²¹ V/m² where it is small."]}, "run_times": {"this_property": ["r²SCAN single point with electric field gradients, 2 runs (11 atoms): 13 s (540 k-points) and 22 s (1,152 k-points) on 16 vCPUs (AMD EPYC).", "r²SCAN single point (11 atoms, 540 k-points): 17 s on 16 vCPUs (AMD EPYC).", "Together these used 14 vCPU-minutes."]}}